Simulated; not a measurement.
{"formula": "NbMn", "space_group": "Pm-3m", "property": "plasma frequency and Fermi velocity", "method": {"name": "r²SCAN", "program": "The DFT code and BoltzTraP2 26.3.1", "known_error": "In our tests on 28 metals, its plasma frequencies missed the measured ones by 13% in the median and were mostly too high, most of all in the magnets Fe and FeSn, at 1.7 and 2.6 times the measured."}, "notes": ["BoltzTraP2 interpolated the bands from 240 irreducible k-points. The sums over the Fermi surface are at 300 K, without spin–orbit coupling. The plasma frequency is Drude's, unscreened. All electrons are taken to have one mean free path λ, which isn't calculated. Correlations that make electrons heavier are left out."], "structure": {"cell": {"a": 3.051}, "sites": [["Nb", "1a", 0, 0, 0], ["Mn", "1b", 0.5, 0.5, 0.5]], "relaxed_in": "r²SCAN", "starting_structure": "a calculated one, made by putting other elements into a structure from the Materials Project or the Crystallography Open Database and relaxing it with the learned potential PET-OMat"}, "values": {"plasma_frequency_eV": 5.19, "rms_fermi_velocity_1e5_m_per_s": 7.04, "resistivity_times_mean_free_path_1e-16_ohm_m2": 13.0}, "ground_state": {"method": "r²SCAN", "program": "dft", "energy_above_hull_meV_per_atom": 62, "magnetic_order": "none"}, "notes_on_the_results": {"notes": ["On their own k-mesh, these sums have 0.30 states per eV and atom at the Fermi level.", "The remaining notes are on the crystal's structure and ground state.", "Another structure of this formula, one built by analogy with a form of NbFe, in space group R-3m, lies 47 meV per atom below the crystal."]}, "run_times": {"this_property": ["r²SCAN single point with band energies, 3 runs (2 atoms, 1,458 k-points): from 6 s (bands at 110 k-points) to 7 s (bands at 320 k-points) on 4 vCPUs (AMD EPYC), summing to 19 s.", "BoltzTraP2, band interpolation and Boltzmann transport, 2 runs (2 atoms): 5 s (3 bands, 110 irreducible k-points) and 7 s (5 bands, 240 irreducible k-points) on 4 vCPUs (AMD EPYC).", "Together these used 2.1 vCPU-minutes."]}}